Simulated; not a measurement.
{"formula": "KAl3(SO4)2(OH)6", "space_group": "R-3m", "property": "relaxed structure and ground state", "method": {"name": "revPBE", "program": "dft", "in_general": "The crystal is relaxed with density functional theory in a plane-wave PAW code, using revPBE, a GGA functional, with spin. DFT starts from a learned potential's guess (PET-MAD or PET-OMat) where that lies near the starting structure, and from the starting structure too where the guess goes far. A few collinear magnetic orders are tried wherever a moment survives, and the relaxation keeps the starting symmetry unless such an order lowers it. All this is at 0 K, for perfectly ordered crystals, without zero-point energy, spin–orbit coupling, a Hubbard U or long-range dispersion forces."}, "values": {"volume_Å3_per_atom": 10.48, "density_g_per_cm3": 2.52, "formation_energy_eV_per_atom": -1.671, "band_gap_eV": 5.39, "least_direct_gap_eV": 5.81, "magnetic_order": "none"}, "structure": {"cell": {"a": 7.142, "c": 18.497}, "sites": [["K", "3a", 0, 0, 0], ["Al", "9d", 0.5, 0, 0.5], ["H", "18h", 0.1408, 0.8592, 0.5537], ["S", "6c", 0, 0, 0.296], ["O", "6c", 0, 0, 0.3752], ["O", "18h", 0.1146, 0.8854, 0.7323], ["O", "18h", 0.1258, 0.8742, 0.1409]], "relaxed_in": "revPBE", "starting_structure": "a measured one from the Crystallography Open Database", "before_relaxation": {"space_group": "R-3m", "cell": {"a": 7.02, "c": 17.223}, "sites": [["K", "3a", 0, 0, 0], ["Al", "9d", 0.5, 0, 0.5], ["H", "18h", 0.1593, 0.8407, 0.5467], ["S", "6c", 0, 0, 0.3029], ["O", "6c", 0, 0, 0.3871], ["O", "18h", 0.1155, 0.8845, 0.7266], ["O", "18h", 0.1259, 0.8741, 0.1426]]}}, "measured": ["Measured at an unlisted temperature: a = 7.020 Å and c = 17.223 Å (Neues Jahrbuch für Mineralogie, Monatshefte, page 406, 1976; COD 9009284). The relaxed volume is 11.2% larger. In the measured cell, the relaxed fractional coordinates put every atom but H within 0.21 Å of its measured place, and every H within 0.26 Å. A measured place of H is often rough, above all where it was found with X-rays, which hardly see H and put it too near the atom that it is bonded to."], "notes_on_the_results": {"notes": ["Relaxed KAl₃(SO₄)₂(OH)₆: space group R-3m, 26 atoms in the primitive cell, 10.48 Å³ per atom, 2.52 g/cm³", "Neighbours: K has 12 O (6 at 2.97 and 6 at 3.04 Å). Al has 6 O (4 at 1.92 and 2 at 1.98 Å) [AlO₆ octahedron]. H has 1 O at 0.97 Å, and faces 1 O at 2.18 Å (O–H···O 175°). S has 4 O (1 at 1.47 and 3 at 1.51 Å). O1 has 1 S at 1.47 Å. O2 has 1 S at 1.51 Å, 1 Al at 1.98 Å (S–O–Al 129°) and 1 K at 2.97 Å. O3 has 1 H at 0.97 Å, 2 Al at 1.92 Å (Al–O–Al 137°) and 1 K at 3.04 Å. The shortest Al–Al distance is 3.57 Å and K–Al 3.71 Å.", "DFT ends in this structure both from the starting structure and from a learned potential's guess.", "Formation energy: −1.671 eV per atom, from bcc K (space group Im-3m), fcc Al (space group Fm-3m), H₂ molecules, orthorhombic S₈ (space group Fddd) and O₂ molecules.", "Magnetism: no moments survive from a start with parallel spins.", "Band gap (revPBE): 5.39 eV, indirect, from the zone-boundary point k = (0.5, 0, 0.5) to Γ. The least direct gap is 5.81 eV, at a point near k = (0.05, 0.02, 0). Here k is in the reciprocal axes of the conventional cell."]}, "run_times": {"this_calculation": ["revPBE single point, 3 runs (26 atoms): from 9 s (162 k-points) to 11 s (50 k-points, spin-polarised) on 4 vCPUs (AMD EPYC), summing to 31 s.", "revPBE relaxation, 4 runs (26 atoms): from 6 s (50 k-points, 2 steps) to 23 s (50 k-points, 11 steps) on 4 vCPUs (AMD EPYC), summing to 52 s.", "revPBE single point with band energies, 3 runs (26 atoms, 50 k-points): from 7 s (bands at 15 k-points) to 9 s (bands at 33 k-points) on 4 vCPUs (AMD EPYC), summing to 24 s.", "Together these used 7.1 vCPU-minutes."]}}